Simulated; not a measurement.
{"formula": "Cs3Sm3ZrS8", "space_group": "R-3m", "property": "orbital make-up of the electronic states", "method": {"name": "r²SCAN+rVV10, with Löwdin's projections of the states", "program": "our DFT code", "known_error": "In our tests on 61 crystals, our DFT code and VASP agreed within 0.05 eV on a centre and 1 point on a share nine times in ten, but another choice of orbitals often changes a share by 10 to 60% of itself, and typically moves a centre by 0.1 eV, or by 0.3 for an early metal's d and 0.7 for a metal's p."}, "notes": ["Our DFT code projects the states on free atoms' orbitals, made orthogonal by Löwdin's method, and our own script averages over energy, so counts and shares are approximate.", "A shell's centre is the mean energy of the middle 80% of its filled states, over all its element's atoms, and its marks are the means around their 10% and 90% points. Its count includes its share of the bonds, so a formally empty shell has one too.", "Energies are from the valence-band top, and states are counted down to −17 eV. A shell may have gaps between its marks, so its centre is a mean and needn't be a level. Weight in a distant band can pull a mark far out, and the centre too.", "The shares of the highest filled and the lowest empty state are means over any states that are degenerate with them. Those within 0.3 eV can differ, since a flatter band nearby can outweigh that state.", "The rest of the states lies in shells that aren't named, such as most elements' outer s, or in no orbital, as between the atoms. Most metals' empty p shells aren't projected on, so their neighbours' counts and shares take in part of that weight.", "The empty d shell of Cs isn't projected on, so the other atoms' shares take in part of that weight.", "The d shell of Sm is wide enough to take in part of the neighbours' states, so its weight in the filled states can be too high.", "These states are calculated without spin–orbit coupling, which would split Cs 5p.", "The remaining notes are on the crystal's structure and ground state.", "Sm is calculated as trivalent, with its 4f electrons held in the core, so their moment and levels are left out. Its PAW file is pslibrary's, regenerated with an added f projector that was set by agreement with VASP.", "Sm's empty 4f level may really lie below the conduction band, and narrow the gap.", "The gap in r²SCAN+rVV10 is usually too narrow, unless a real 4f level lies inside it."], "values": {"filled_shells": {"Cs 5p": {"electrons_per_atom": 6.0, "centre_eV": -7.8, "lower_mark_eV": -8.3, "upper_mark_eV": -7.5}, "Sm 5d": {"electrons_per_atom": 1.8, "centre_eV": null, "lower_mark_eV": null, "upper_mark_eV": -1.0}, "Zr 4d": {"electrons_per_atom": 2.5, "centre_eV": null, "lower_mark_eV": null, "upper_mark_eV": -1.5}, "S 3p": {"electrons_per_atom": 4.9, "centre_eV": -1.47, "lower_mark_eV": -2.6, "upper_mark_eV": -0.4}}, "shares_within_0.3_eV_of_the_valence_band_top_percent": {"S 3p": 95, "Sm 5d": 1, "the rest": 3}, "shares_within_0.3_eV_of_the_conduction_band_bottom_percent": {"Zr 4d": 39, "Sm 5d": 36, "S 3p": 12, "the rest": 14}, "shares_of_the_highest_filled_state_percent": {"S 3p": 98, "the rest": 2}, "shares_of_the_lowest_empty_state_percent": {"Sm 5d": 38, "Zr 4d": 35, "S 3p": 10, "the rest": 17}}, "structure": {"cell": {"a": 8.066, "c": 24.484}, "sites": [["Cs", "9d", 0.5, 0, 0.5], ["Sm", "9e", 0.5, 0, 0], ["Zr", "3a", 0, 0, 0], ["S", "6c", 0, 0, 0.2713], ["S", "18h", 0.1556, 0.8444, 0.0592]], "relaxed_in": "r²SCAN+rVV10", "starting_structure": "a calculated one from the Alexandria database"}, "ground_state": {"method": "r²SCAN+rVV10", "program": "our DFT code", "energy_above_hull_meV_per_atom": 18, "magnetic_order_without_4f_moments": "none"}, "notes_on_the_results": {"notes": ["Part of Sm 5d lies far down, among the s bands, which pull its lower mark down to −11.1 eV, and can pull its centre too, which comes out at −2.80 eV, so neither is given as a value.", "Part of Zr 4d lies far down, among the s bands, which pull its lower mark down to −8.9 eV, and can pull its centre too, which comes out at −2.61 eV, so neither is given as a value.", "The highest energy at which Cs 5p holds most of the states is −7.39 eV, and the next band begins 4.15 eV above that."]}, "run_times": {"this_property": ["Our DFT code, r²SCAN+rVV10 single point with density of states (15 atoms, 4×4×4 k-mesh, 9×9×9 k-mesh for the density of states): 19 s on 16 vCPUs (AMD EPYC)."]}}